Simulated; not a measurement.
{"formula": "Y2CuTe4", "space_group": "Fd-3m", "property": "relaxed structure and formation energy", "method": {"name": "r²SCAN+rVV10", "program": "dft"}, "notes": ["A learned potential took the relaxation's first steps, and DFT finished it. No distortion of lower symmetry was looked for, except any that an order of spins or orbitals brings, so the crystal may be unstable against one.", "The values with spin–orbit coupling rest on a further run, with no atom moved. All the others leave it out.", "The hull is built from a list of measured and predicted phases of these elements, in the same method. Most of those were relaxed by a learned potential and then loosely by DFT, which in a few left the potential's cell as it was.", "In our tests the cohesive energies of 22 transition metals missed by 0.4 eV per atom on average, and a compound carries its elements' errors in proportion.", "The states at the Fermi level are averaged over about 0.1 eV.", "The formation energy is relative to hcp Y (ferromagnetic in r²SCAN+rVV10, unlike the real metal; the moments lower that metal by about 40 meV per Y atom), fcc Cu and trigonal Te.", "Our list of phases has no other structure of this formula, so none was compared."], "values": {"formation_energy_eV_per_atom": -1.134, "energy_above_hull_meV_per_atom": 91, "cohesive_energy_eV_per_atom": 4.4, "band_gap_eV": 0.0, "states_at_fermi_level_per_eV_per_atom": 0.39, "unenhanced_sommerfeld_coefficient_mJ_per_K2_per_mol_of_atoms": 0.93, "density_g_per_cm3": 5.62, "volume_Å3_per_atom": 31.74, "magnetic_order": "none", "formation_energy_with_spin_orbit_eV_per_atom": -1.135, "band_gap_with_spin_orbit_eV": 0.0, "states_at_fermi_level_with_spin_orbit_per_eV_per_atom": 0.35, "dimensions_of_bonding": 3, "is_polar": false, "nearest_neighbours_Å": {"Cu–Te": 2.58, "Y–Te": 3.06}, "neighbours": {"Y": "6 Te at 3.06 Å [YTe₆ octahedron]", "Cu": "4 Te at 2.58 Å [CuTe₄ tetrahedron]", "Te": "1 Cu at 2.58 Å and 3 Y at 3.06 Å"}, "lowest_mixture_of_other_formulas": [{"formula": "Y2Te3", "space_group": "Fddd", "share_of_atoms": 0.667, "formation_energy_eV_per_atom": -1.685, "structure_is_from": "the Materials Project"}, {"formula": "Cu5Te4", "space_group": "Pmm2", "share_of_atoms": 0.257, "formation_energy_eV_per_atom": -0.076, "structure_is_from": "our own calculations"}, {"formula": "YTe3", "space_group": "Cmcm", "share_of_atoms": 0.076, "formation_energy_eV_per_atom": -1.081, "structure_is_from": "the Materials Project"}], "energy_above_that_mixture_meV_per_atom": 91}, "structure": {"origin_choice": 2, "cell": {"a": 12.114}, "sites": [["Y", "16c", 0, 0, 0], ["Cu", "8b", 0.375, 0.375, 0.375], ["Te", "32e", 0.2522, 0.2522, 0.2522]], "relaxed_in": "r²SCAN+rVV10", "before_relaxation": {"source": "a calculated one from the Open Quantum Materials Database", "space_group": "Fd-3m", "origin_choice": 2, "cell": {"a": 12.199}, "sites": [["Y", "16c", 0, 0, 0], ["Cu", "8b", 0.375, 0.375, 0.375], ["Te", "32e", 0.2517, 0.2517, 0.2517]]}}, "notes_on_the_results": {"notes": ["Through its 6 Te, Y shares edges with 6 Y, and corners with 6 Cu. Through its 4 Te, Cu shares corners with 12 Y.", "No lower state came from starting with parallel or opposed spins."], "on_the_method": {"known_error": "On compounds with a large volume per atom in our tests, it missed measured formation enthalpies by 0.06 eV per atom and volumes by 1.7% on average. Its competing phases and elements may have used any of our builds. Put on one zero, their energies agreed within 0.13 meV per atom in nine of ten, but about one magnetic run in fifty ended in another state."}}, "run_times": {"relaxation_and_ground_state": ["The learned potential PET-MAD, first guess at the structure, which DFT may not use (14 atoms): 16 s on 4 vCPUs (Intel Xeon).", "r²SCAN+rVV10 single point, 7 runs (14 atoms): from 17 s (4×4×4 k-mesh, light settings) to 51 s (6×6×6 k-mesh) on 4 vCPUs (Intel Xeon), summing to 3.5 min.", "r²SCAN+rVV10 single point (28 atoms, 32 k-points, spin-polarised, light settings): 34 s on 16 vCPUs (Intel Xeon).", "r²SCAN+rVV10 relaxation (14 atoms, 5×5×5 k-mesh, 5 steps): 16 s on 16 vCPUs (Intel Xeon).", "r²SCAN+rVV10 single point with band energies (14 atoms, 5×5×5 k-mesh, bands at 29 k-points): 14 s on 16 vCPUs (Intel Xeon).", "r²SCAN+rVV10 single point with density of states (14 atoms, 4×4×4 k-mesh, 8×8×8 k-mesh for the density of states): 10 s on 16 vCPUs (Intel Xeon).", "r²SCAN+rVV10+SOC single point with density of states (14 atoms, 4×4×4 k-mesh, 8×8×8 k-mesh for the density of states): 39 s on 16 vCPUs (Intel Xeon).", "Together these used 45 vCPU-minutes."]}}